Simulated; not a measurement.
{"formula": "Tb2Ti3Si4", "space_group": "P4_12_12", "property": "magnetic ground state among collinear orders", "method": {"name": "r²SCAN", "program": "our DFT code", "known_error": "On metals with no moment on V to Ni or in an f shell in our tests, it told rightly whether a magnet has a net moment or is an antiferromagnet in 4 of 7, gave moments to 7 of 18 that have no magnetic order, and made weak magnets' moments several times too large. Its competing phases and elements may have used any of our builds. Put on one zero, their energies agreed within 0.13 meV per atom in nine of ten, but about one magnetic run in fifty ended in another state."}, "notes": ["The moments are spins alone, and a site's is that within a sphere whose radius is about 0.4 of its atom's shortest bond.", "A label such as Ti1 counts that element's sites, in the structure's order.", "Tb is calculated as trivalent, with its 4f electrons held in the core, so their moment and levels are left out. Its PAW file is pslibrary's, regenerated with an added f projector that was set by agreement with VASP.", "r²SCAN can give a metal moments that are too large, or that the real one lacks, and can choose the wrong order."], "caution": "Some of these results are doubtful; see the notes after them.", "structure": {"cell": {"a": 7.063, "c": 12.968}, "sites": [["Tb", "8b", 0.0009, 0.3402, 0.0338], ["Ti", "4a", 0.6717, 0.6717, 0], ["Ti", "8b", 0.0085, 0.1535, 0.6238], ["Si", "8b", 0.0476, 0.71, 0.9357], ["Si", "8b", 0.1292, 0.2038, 0.8157]], "relaxed_in": "r²SCAN", "starting_structure": "a measured one from the Crystallography Open Database"}, "values": {"magnetic_order_without_4f_moments": "ferromagnetic", "kind_of_order_is_decided_in_this_method": true, "net_moment_without_4f_moments_μB_per_formula_unit": 1.43, "magnetisation_without_4f_moments_T": 0.1, "site_moments_without_4f_moments_μB": {"Tb": 0.04, "Ti1": 0.55, "Ti2": 0.18}, "spin_polarisation_at_fermi_level_percent_without_4f_moments": -7, "list_of_orders": [{"order": "parallel spins", "energy_meV_per_magnetic_atom": 0}, {"order": "spins opposed in 1/4 of the Ti1–Ti1 pairs at 4.92 Å and half at 7.06 Å (0.5 μB on only 1/3 of the Ti)", "energy_meV_per_magnetic_atom": 18.6}, {"order": "spins opposed in half of the Ti1–Ti1 pairs at 4.92 Å and all at 7.06 Å (0.5 μB on only 1/3 of the Ti)", "energy_meV_per_magnetic_atom": 21}, {"order": "spins opposed in all of the Ti1–Ti1 pairs at 4.92 Å and none at 7.06 Å (0.4 μB on only 1/3 of the Ti)", "energy_meV_per_magnetic_atom": 21}]}, "ground_state": {"method": "r²SCAN", "program": "our DFT code", "energy_above_hull_meV_per_atom": 0}, "notes_on_the_results": {"notes": ["By their coarse meshes of k-points, the list's energies can be several meV off.", "The polarisation is averaged over about 0.1 eV, and is negative since it favours the minority spin.", "This is the lowest state found from nine collinear starts. The list's distances and energies, per magnetic atom, are from rougher runs with fewer k-points, on the structure relaxed from parallel spins. With the two compared states relaxed and with the full k-points, the best other state lies 17.9 meV per magnetic atom higher. The list leaves out further states, from +24 up. The atoms that count as magnetic here are 1/3 of the Ti."]}}